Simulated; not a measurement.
{"formula": "CrSbSe2", "space_group": "R-3m", "property": "orbital make-up of the electronic states", "method": {"name": "r²SCAN, with Löwdin's projections of the states", "program": "our DFT code", "known_error": "In our tests on 61 crystals, our DFT code and VASP agreed within 0.05 eV on a centre and 1 point on a share nine times in ten, but another choice of orbitals often changes a share by 10 to 60% of itself, and typically moves a centre by 0.1 eV, or by 0.3 for an early metal's d and 0.7 for a metal's p."}, "notes": ["Our DFT code projects the states on free atoms' orbitals, made orthogonal by Löwdin's method, and our own script averages over energy, so counts and shares are approximate.", "A shell's centre is the mean energy of the middle 80% of its filled states, over all its element's atoms, and its marks are the means around their 10% and 90% points. Its count includes its share of the bonds, so a formally empty shell has one too.", "Energies are from the Fermi level, and states are counted down to −17 eV. A shell may have gaps between its marks, so its centre is a mean and needn't be a level. Weight in a distant band can pull a mark far out, and the centre too.", "Densities of states are of both spins, and are converged to about 5%, except beside narrow peaks and in dips. Those at the Fermi level are averaged over about 0.1 eV, so beside a steep edge they take in its tail.", "The rest of the states lies in shells that aren't named, such as most elements' outer s, or in no orbital, as between the atoms. Most metals' empty p shells aren't projected on, so their neighbours' counts and shares take in part of that weight.", "These states are calculated without spin–orbit coupling, which would split Sb 5p and Se 4p.", "The remaining notes are on the crystal's structure and ground state.", "Without a U, r²SCAN can turn an insulating sulfide or selenide with moments into a metal, as r²SCAN did GaV₄S₈ in our tests, though most such metals had no gap in HSE06 either.", "r²SCAN can give a metal moments that are too large, or that the real one lacks, and can choose the wrong order."], "caution": "The crystal's structure or ground state is in some doubt; see the notes after the results.", "values": {"filled_shells": {"Cr 3d": {"electrons_per_atom": 4.8, "centre_eV": -2.49, "lower_mark_eV": -5.3, "upper_mark_eV": -1.1}, "Sb 5s": {"electrons_per_atom": 1.9, "centre_eV": -8.89, "lower_mark_eV": -11.0, "upper_mark_eV": -3.8}, "Sb 5p": {"electrons_per_atom": 2.8, "centre_eV": -2.82, "lower_mark_eV": null, "upper_mark_eV": -0.6}, "Se 4p": {"electrons_per_atom": 4.6, "centre_eV": -3.3, "lower_mark_eV": -5.5, "upper_mark_eV": -1.1}}, "states_at_the_fermi_level_per_eV_per_atom": 0.17, "mean_states_per_eV_per_atom_in_ranges_from_the_fermi_level": {"−1.5 to 0 eV": 0.54, "−0.3 to 0 eV": 0.21, "0 to 0.3 eV": 0.17, "0 to 1.5 eV": 0.42}, "shares_at_the_fermi_level_percent": {"Sb 5p": 72, "Se 4p": 11, "Cr 3d": 7, "Sb 5s": 6, "the rest": 4}, "states_at_the_fermi_level_per_eV_per_atom_of_its_element": {"Cr 3d": 0.047, "Sb 5s": 0.037, "Sb 5p": 0.48, "Se 4p": 0.038}}, "structure": {"cell": {"a": 3.62, "c": 25.3}, "sites": [["Cr", "3a", 0, 0, 0], ["Sb", "3b", 0, 0, 0.5], ["Se", "6c", 0, 0, 0.388]], "relaxed_in": "r²SCAN", "starting_structure": "a calculated one from the Alexandria database"}, "ground_state": {"method": "r²SCAN", "program": "our DFT code", "energy_above_hull_meV_per_atom": 91, "magnetic_order": "antiferromagnetic", "kind_of_order_is_decided_in_this_method": false}, "notes_on_the_results": {"notes": ["Part of Sb 5p lies far down, among the s bands, which pull its lower mark down to −7.2 eV, so that isn't given as a value.", "Within 1.5 eV of the Fermi level the density of states, per eV and atom and averaged over about 0.1 eV, is highest (0.97) at the lower end of that range. Within 1.5 eV of the Fermi level it is lowest (0.17) at the Fermi level.", "The remaining notes are on the crystal's structure and ground state.", "The magnetic order is undecided, since the lowest states are too close to rank with confidence."]}, "run_times": {"this_property": ["Our DFT code, r²SCAN single point with density of states (8 atoms, 11×11×11 k-mesh, 21×21×21 k-mesh for the density of states, spin-polarised): 2.8 min on 16 vCPUs (AMD EPYC)."]}}